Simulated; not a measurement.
{"formula": "LaAg4In", "space_group": "F-43m", "property": "Bader charges", "method": {"name": "r²SCAN, with Bader's analysis of the density", "program": "our DFT code", "known_error": "In our tests on over 100 crystals, our DFT code's and VASP's mean charges of an element differed by 0.01 e in the median, and by about 0.3 e at most, in perchlorates, where our DFT code's match a calculation with all the electrons."}, "notes": ["A Bader charge is not an oxidation state: in a salt it's usually smaller, and in an alloy it also counts how the atoms share the space.", "Our own script averages the atoms' charges, and gives any maximum of the density on a bond between two like atoms of a non-metal or metalloid to those atoms.", "The remaining notes are on the crystal's structure and ground state.", "In an intermetallic compound, boride, carbide or silicide of a transition metal, the gap in r²SCAN can be too wide as well as too narrow."], "structure": {"cell": {"a": 7.979}, "sites": [["La", "4a", 0, 0, 0], ["Ag", "16e", 0.6245, 0.6245, 0.6245], ["In", "4c", 0.25, 0.25, 0.25]], "relaxed_in": "r²SCAN", "starting_structure": "a calculated one from the Alexandria database"}, "values": {"mean_charges_e": {"La": 1.51, "Ag": -0.33, "In": -0.21}, "mean_basin_volumes_Å3": {"La": 22.1, "Ag": 19.8, "In": 25.6}}, "ground_state": {"method": "r²SCAN", "program": "our DFT code", "energy_above_hull_meV_per_atom": 0, "magnetic_order": "none"}, "run_times": {"this_property": ["Our DFT code, r²SCAN single point with Bader charges (6 atoms, 7×7×7 k-mesh): 10 s on 4 vCPUs (AMD EPYC)."]}}